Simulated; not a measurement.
{"formula": "BaZrGe2O7", "space_group": "C2", "property": "Raman spectrum", "method": {"name": "harmonic modes at Γ, from force constants, Born charges and Raman tensors by perturbation theory in r²SCAN, with Placzek's formula for a powder's areas at 532 nm and 300 K, off resonance", "program": "The DFT code, with our own scripts for the modes, their symmetries and their areas", "known_error": "In our tests on 40 insulators, half of 110 measured Raman lines were met within 1.4%, and nine in ten within 7%; the line of largest area was the one that is measured strongest in 8 of 10 crystals (whose spectra we took from memory), and no efficiency was set against a measured one."}, "notes": ["Strongest means of largest area. Widths aren't calculated, and a narrow line may stand taller.", "Only a few kinds of bond are examined in naming a mode's motion, so it may also stretch others.", "Stability away from Γ wasn't calculated.", "The remaining notes are on the crystal's structure and ground state.", "The gap in r²SCAN is typically 20 to 30% too narrow, by our tests."], "caution": "Some of these results are doubtful; see the notes after them.", "values": {"lines_allowed_by_symmetry": 30, "strongest_line_cm-1": 717, "strongest_line_percent_of_area": 14, "strongest_line_efficiency_1e-9_per_cm_per_sr": 54, "total_efficiency_1e-9_per_cm_per_sr": 390, "lines": [{"frequency_cm-1": 47, "symmetry": "B", "area_percent_of_strongest": null, "kinetic_energy_and_motion": "Ba 53%, O 27%"}, {"frequency_cm-1": 111, "symmetry": "A", "area_percent_of_strongest": 56, "kinetic_energy_and_motion": "Ba 40%, O 34%, Ge 16%"}, {"frequency_cm-1": 120, "symmetry": "B", "area_percent_of_strongest": 4, "kinetic_energy_and_motion": "Ba 41%, Ge 27%, O 26%"}, {"frequency_cm-1": 150, "symmetry": "B", "area_percent_of_strongest": 1, "kinetic_energy_and_motion": "O 61%, Ba 23%; bends Ge₂O₇ groups"}, {"frequency_cm-1": 158, "symmetry": "A", "area_percent_of_strongest": 28, "kinetic_energy_and_motion": "O 65%, Ge 32%; bends Ge₂O₇ groups"}, {"frequency_cm-1": 161, "symmetry": "B", "area_percent_of_strongest": 13, "kinetic_energy_and_motion": "O 55%, Ge 31%"}, {"frequency_cm-1": 194, "symmetry": "A", "area_percent_of_strongest": 33, "kinetic_energy_and_motion": "O 67%, Ba 18%"}, {"frequency_cm-1": 208, "symmetry": "B", "area_percent_of_strongest": 2, "kinetic_energy_and_motion": "Zr 39%, O 37%, Ge 20%"}, {"frequency_cm-1": 209, "symmetry": "A", "area_percent_of_strongest": 2, "kinetic_energy_and_motion": "O 38%, Ge 36%, Zr 19%"}, {"frequency_cm-1": 245, "symmetry": "B", "area_percent_of_strongest": 17, "kinetic_energy_and_motion": "O 55%, Zr 34%"}, {"frequency_cm-1": 267, "symmetry": "A", "area_percent_of_strongest": 12, "kinetic_energy_and_motion": "O 43%, Zr 35%, Ge 22%; stretches Zr–O"}, {"frequency_cm-1": 271, "symmetry": "B", "area_percent_of_strongest": 6, "kinetic_energy_and_motion": "O 76%, Ge 19%; bends Ge₂O₇ groups"}, {"frequency_cm-1": 299, "symmetry": "A", "area_percent_of_strongest": 10, "kinetic_energy_and_motion": "O 76%, Ge 20%; bends Ge₂O₇ groups"}, {"frequency_cm-1": 310, "symmetry": "B", "area_percent_of_strongest": 4, "kinetic_energy_and_motion": "O 41%, Zr 31%, Ge 22%"}, {"frequency_cm-1": 324, "symmetry": "B", "area_percent_of_strongest": 6, "kinetic_energy_and_motion": "O 83%; bends Ge₂O₇ groups"}, {"frequency_cm-1": 335, "symmetry": "A", "area_percent_of_strongest": 15, "kinetic_energy_and_motion": "O 67%, Ge 32%; bends Ge₂O₇ groups"}, {"frequency_cm-1": 337, "symmetry": "B", "area_percent_of_strongest": 15, "kinetic_energy_and_motion": "O 76%, Ge 18%; bends Ge₂O₇ groups"}, {"frequency_cm-1": 369, "symmetry": "A", "area_percent_of_strongest": 22, "kinetic_energy_and_motion": "O 74%, Ge 22%; bends Ge₂O₇ groups"}, {"frequency_cm-1": 382, "symmetry": "B", "area_percent_of_strongest": 49, "kinetic_energy_and_motion": "O 84%; bends Ge₂O₇ groups"}, {"frequency_cm-1": 383, "symmetry": "A", "area_percent_of_strongest": 40, "kinetic_energy_and_motion": "O 77%, Ge 20%; bends Ge₂O₇ groups"}, {"frequency_cm-1": 447, "symmetry": "A", "area_percent_of_strongest": 12, "kinetic_energy_and_motion": "O 77%, Ge 23%"}, {"frequency_cm-1": 451, "symmetry": "B", "area_percent_of_strongest": 9, "kinetic_energy_and_motion": "O 73%, Ge 16%; bends Ge₂O₇ groups"}, {"frequency_cm-1": 498, "symmetry": "A", "area_percent_of_strongest": 69, "kinetic_energy_and_motion": "O 89%; bends Ge₂O₇ groups"}, {"frequency_cm-1": 701, "symmetry": "B", "area_percent_of_strongest": 19, "kinetic_energy_and_motion": "O 88%; stretches Ge–O antisymmetrically"}, {"frequency_cm-1": 714, "symmetry": "A", "area_percent_of_strongest": 47, "kinetic_energy_and_motion": "O 89%; stretches Ge–O antisymmetrically"}, {"frequency_cm-1": 717, "symmetry": "B", "area_percent_of_strongest": 100, "kinetic_energy_and_motion": "O 88%; stretches Ge–O antisymmetrically"}, {"frequency_cm-1": 747, "symmetry": "B", "area_percent_of_strongest": 5, "kinetic_energy_and_motion": "O 84%, Ge 16%; stretches Ge–O antisymmetrically"}, {"frequency_cm-1": 764, "symmetry": "A", "area_percent_of_strongest": 48, "kinetic_energy_and_motion": "O 84%, Ge 16%; stretches Ge–O antisymmetrically"}, {"frequency_cm-1": 839, "symmetry": "B", "area_percent_of_strongest": 8, "kinetic_energy_and_motion": "O 99%; stretches Ge–O"}, {"frequency_cm-1": 864, "symmetry": "A", "area_percent_of_strongest": 70, "kinetic_energy_and_motion": "O 97%; stretches Ge–O symmetrically"}], "optical_modes_by_where_symmetry_allows_them": {"Raman and infrared": "14A + 16B"}, "mean_electronic_permittivity": 3.54}, "structure": {"cell": {"a": 7.39, "b": 8.972, "c": 4.878, "beta": 98.95}, "sites": [["Ba", "2a", 0, 0, 0], ["Zr", "2a", 0, 0.587, 0], ["Ge", "4c", 0.2139, 0.2656, 0.433], ["O", "2b", 0, 0.1872, 0.5], ["O", "4c", 0.1349, 0.7664, 0.2594], ["O", "4c", 0.1669, 0.4296, 0.2391], ["O", "4c", 0.2057, 0.628, 0.7733]], "relaxed_in": "r²SCAN", "starting_structure": "a calculated one from the Alexandria database"}, "ground_state": {"method": "r²SCAN", "program": "dft", "energy_above_hull_meV_per_atom": 49, "magnetic_order": "none"}, "notes_on_the_results": {"notes": ["Its lines under 50 cm⁻¹ aren't counted among the strongest, in the shares or in the efficiencies. They lie close to the laser's own line, and their areas go nearly as the inverse square of an unsure frequency. As calculated, and in percent of the strongest line above 50 cm⁻¹, the area is 7 at 47 cm⁻¹.", "The line at 864 cm⁻¹ is 70% as strong as the strongest, so the calculation's error could make them change places.", "In the vibration at 717 cm⁻¹, with the largest move of an atom taken as 0.1 Å, the first-order changes of length include −0.12 to +0.12 Å for Ge–O (1.73 to 1.81 Å long, and changing most at 1.75), −0.09 to +0.09 Å for Zr–O (2.05 to 2.19 Å long, and changing most at 2.10) and −0.03 to +0.03 Å for Ba–O (2.55 to 2.96 Å long, and changing most at 2.95).", "For the three strongest lines above 50 cm⁻¹, the sites with at least 15% of the kinetic energy are: O3 (71%) in the B line at 717 cm⁻¹; O4 (44%), O2 (29%) and O3 (25%) in the A line at 864 cm⁻¹; O4 (50%) and O1 (27%) in the A line at 498 cm⁻¹. An element's sites are numbered in the structure's order.", "Polar modes are given at their transverse frequencies, with only the Raman area that is scattered within about 15 cm⁻¹ of those. Their longitudinal and oblique waves scatter at other frequencies, up to 872 cm⁻¹, and are left out of the lines, the total and the shares."]}, "run_times": {"this_property": ["r²SCAN DFPT Γ-point phonons, permittivity and Born charges with their ground state (11 atoms, 64 k-points, further k-points of its own for the field's response): 62 s on 16 vCPUs (Intel Xeon).", "r²SCAN DFPT Raman tensors and χ⁽²⁾ with their ground state (11 atoms, 36 k-points, 80-point k-mesh for the density and further k-points of its own for the field's response): 99 s on 16 vCPUs (Intel Xeon).", "Together these used 43 vCPU-minutes."]}}